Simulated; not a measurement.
{"formula": "NiS3O9", "space_group": "Cc", "property": "surface energy and band edges", "of": {"face": "(0 1 0)", "termination": "O, with O at 0.48 Å, O (out of SO3) at 0.84 Å, half a plane of S at 1.13 Å, half a plane of S at 1.60 Å, SO2 (out of SO3) at 1.82 Å, O at 1.97 Å, 2 O at 2.07 Å and O at 2.89 Å beneath it as cut"}, "method": {"name": "r²SCAN+U (U = 2.4 eV on Ni) on a slab", "program": "dft"}, "notes": ["The cut isn't flat, but goes round some atoms.", "The cut breaks 4.0 Ni–O (2.03 to 2.04 Å) bonds per nm², for the two new faces together.", "With a U, the d or f electrons at a face may have several states, and no other was sought.", "The slab is bare and stoichiometric. A learned potential (PET-OMat) chose its cut and starting positions, from which r²SCAN+U relaxed it, with its middle held.", "The remaining notes are on the crystal's structure and ground state.", "In our tests on oxides of divalent Mn or Ni, the gap in r²SCAN with a U was mostly too narrow, by up to 1.8 eV.", "r²SCAN+U can choose the wrong magnetic order, or give one to a crystal that really has none."], "caution": "Some of these results are doubtful; see the notes after them.", "values": {"surface_energy_J_per_m2": null, "ionisation_energy_eV": null, "electron_affinity_eV": null}, "structure": {"cell": {"a": 13.49, "b": 7.14, "c": 9.301, "beta": 126.18}, "sites": [["Ni", "4a", 0, 0.2507, 0], ["S", "4a", 0.1162, 0.435, 0.81], ["S", "4a", 0.2242, -0.034, 0.8054], ["S", "4a", 0.3537, 0.4674, 0.6361], ["O", "4a", 0.0817, 0.2849, 0.6876], ["O", "4a", 0.061, 0.4341, 0.9056], ["O", "4a", 0.1088, 0.3771, 0.2413], ["O", "4a", 0.1651, 0.0857, 0.1205], ["O", "4a", 0.2625, 0.4004, 0.9569], ["O", "4a", 0.2843, 0.3096, 0.6241], ["O", "4a", 0.3558, 0.0635, 0.4207], ["O", "4a", 0.3892, 0.4, 0.277], ["O", "4a", 0.4547, 0.4273, 0.6246]], "relaxed_in": "r²SCAN+U (U = 2.4 eV on Ni)", "starting_structure": "a calculated one from the Alexandria database", "slab": {"atoms": 130, "thickness_A": 17.9, "surface_cell": {"a": 9.3, "b": 10.97, "gamma": 83.0}}}, "ground_state": {"method": "r²SCAN+U", "program": "dft", "energy_above_hull_meV_per_atom": 43, "magnetic_order": "antiferromagnetic"}, "notes_on_the_results": {"notes": ["More than 3.5 Å below the face, neighbouring atoms move 0.6 Å against each other as the slab relaxes, so it may no longer be a piece of this crystal. So its figures are unreliable, and none is given as a value.", "The remaining notes are on the crystal's structure and ground state.", "The crystal's relaxation moved far from the starting structure."], "on_the_method": {"known_error": "None applies, since it gives no value."}}, "run_times": {"this_property": ["The learned potential PET-OMat, first guess at the structure, which DFT may not use (26 atoms): 16 s on 4 vCPUs (AMD EPYC).", "The learned potential PET-OMat, screening and relaxations of candidate slabs, 6 runs (at most 96 atoms): from 1.8 min (1 face) to 7.5 min (12 faces) on 16 vCPUs, summing to 21 min.", "r²SCAN+U single point, 34 runs (spin-polarised): from 21 s (26 atoms, 36 k-points) to 27 min (130 atoms, 35 k-points, cell with vacuum) on 16 vCPUs, summing to 3.6 h.", "r²SCAN+U single point (26 atoms, 665 k-points, spin-polarised): 13 s on one H100 GPU.", "r²SCAN+U single point (26 atoms, 42 k-points, spin-polarised): 40 s on 4 vCPUs (AMD EPYC).", "r²SCAN+U relaxation in a fixed cell, 4 runs (4 k-points, spin-polarised, cell with vacuum): from 2.3 min (78 atoms, 9 steps) to 20 min (130 atoms, 24 steps) on 16 vCPUs, summing to 29 min.", "r²SCAN+U single point with band energies, 3 runs (spin-polarised): from 22 s (26 atoms, 3×3×3 k-mesh, bands at 1 k-point) to 9.4 min (130 atoms, 6 k-points, bands at 14 k-points, cell with vacuum) on 16 vCPUs (Intel Xeon), summing to 18 min.", "HSE06 single point with band energies (26 atoms, 3×3×3 k-mesh, bands at 3 k-points, spin-polarised): 2.6 min on 16 vCPUs (Intel Xeon).", "HSE06 single point (78 atoms, 4 k-points, spin-polarised, cell with vacuum): 8.4 min on 16 vCPUs (Intel Xeon).", "Together these used 79 vCPU-hours and 13 s of an H100.", "These runs were for 12 cuts of its faces together."]}}